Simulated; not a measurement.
{"formula": "SrAl4O7", "space_group": "Pmn2_1", "property": "surface energy and band edges", "of": {"face": "(0 1 0)", "termination": "SrO2, with 2 Al at 0.18 Å beneath it as cut"}, "method": {"name": "r²SCAN on a slab", "program": "dft"}, "notes": ["The cut breaks 9.6 Sr–O (2.38 to 2.82 Å) and 6.4 Al–O (1.80 Å) bonds per nm², for the two new faces together.", "The slab is bare and stoichiometric. A learned potential (PET-OMat) chose its cut and starting positions, from which r²SCAN relaxed it, with its middle held.", "The remaining notes are on the crystal's structure and ground state.", "The gap in r²SCAN is typically 20 to 30% too narrow, by our tests."], "caution": "Some of these results are doubtful; see the notes after them.", "structure": {"cell": {"a": 12.759, "b": 5.13, "c": 4.879}, "sites": [["Sr", "2a", 0, 0.1382, 0], ["Al", "4b", 0.1186, 0.6739, 0.4429], ["Al", "4b", 0.249, 0.1751, 0.4315], ["O", "2a", 0, 0.794, 0.327], ["O", "4b", 0.1312, 0.7431, 0.7907], ["O", "4b", 0.1349, 0.3459, 0.3608], ["O", "4b", 0.2235, 0.8589, 0.2882]], "relaxed_in": "r²SCAN", "starting_structure": "a calculated one from the Alexandria database", "slab": {"atoms": 72, "thickness_A": 15.4, "surface_cell": {"a": 4.88, "b": 12.76, "gamma": 90.0}}}, "values": {"surface_energy_J_per_m2": null, "ionisation_energy_eV": null, "electron_affinity_eV": null}, "ground_state": {"method": "r²SCAN", "program": "dft", "energy_above_hull_meV_per_atom": 81, "magnetic_order": "none"}, "notes_on_the_results": {"notes": ["More than 3.5 Å below the face, neighbouring atoms move 1.0 Å against each other as the slab relaxes, so it may no longer be a piece of this crystal. So its figures are unreliable, and none is given as a value.", "The remaining notes are on the crystal's structure and ground state.", "Another structure of this formula, a measured one (COD 9007445) in space group C2/c, lies 68 meV per atom below the crystal."], "on_the_method": {"known_error": "None applies, since it gives no value."}}, "run_times": {"this_property": ["The learned potential PET-OMat, first guess at the structure, which DFT may not use (24 atoms): 9 s on 4 vCPUs (AMD EPYC).", "The learned potential PET-OMat, screening and relaxations of candidate slabs, 5 runs: from 98 s (at most 128 atoms, 1 face) to 14 min (at most 128 atoms, 13 faces) on 16 vCPUs (AMD EPYC), summing to 31 min.", "r²SCAN single point, 12 runs: from 7 s (24 atoms, 20 k-points, cell with vacuum) to 7.1 min (120 atoms, 40 k-points, cell with vacuum) on 16 vCPUs, summing to 15 min.", "r²SCAN single point, 7 runs: from 18 s (24 atoms, 9 k-points, cell with vacuum) to 45 s (24 atoms, 70 k-points) on 4 vCPUs (Intel Xeon), summing to 3.6 min.", "r²SCAN relaxation in a fixed cell, 7 runs (cell with vacuum): from 13 s (24 atoms, 16 k-points, 5 steps) to 88 s (120 atoms, 4 k-points, 8 steps) on 16 vCPUs, summing to 6.5 min.", "r²SCAN single point with band energies, 3 runs (cell with vacuum): from 79 s (48 atoms, 20 k-points, bands at 38 k-points) to 4.7 min (120 atoms, 10 k-points, bands at 18 k-points) on 16 vCPUs (Intel Xeon), summing to 8.6 min.", "r²SCAN single point with band energies, 2 runs (24 atoms, bands at 1 k-point): 12 s (18 k-points) and 15 s (24 k-points) on 4 vCPUs (Intel Xeon).", "HSE06 single point, 4 runs: from 7 s (24 atoms, 18 k-points) to 2.6 min (72 atoms, 3 k-points, cell with vacuum) on 16 vCPUs, summing to 5.0 min.", "Together these used 18 vCPU-hours.", "These runs were for 5 cuts of its faces together."]}}